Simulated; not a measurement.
{"formula": "CsZr2(AsO4)3", "space_group": "R-3c", "property": "lattice thermal conductivity", "of": {"temperature_K": 300}, "method": {"name": "the phonons' Boltzmann equation with three-phonon, four-phonon and isotope scattering, and wave-like tunnelling between branches, on forces from r²SCAN", "program": "The DFT code, and phono3py 4.13, with our own scripts for the force constants, the four-phonon rates and the isotopes' scattering", "known_error": "In our test of r²SCAN near 300 K on 44 crystals that are bonded in three dimensions, it lay typically 13% above single crystals' measured values and 50% above polycrystals', and one in ten was off by a factor of 2. Our first tests had four-phonon rates from the quartic constants alone. With this record's method, on r²SCAN's or r²SCAN+rVV10's forces from the DFT code, 68 crystals' conductivities near 300 K lay a median of 12% above their measured values, and missed them by a factor of 1.3 on average. Most of those have no molecular ion."}, "notes": ["The crystal is taken as perfectly ordered, and any mixing of its elements on one kind of site, as in a solid solution, would usually lower the conductivity, and greatly if their masses differ widely.", "The conductivity is a mean over directions, for the perfect lattice as it is at 0 K, whether or not that survives to this temperature.", "The force constants were fitted to the forces in 40 randomly displaced supercells, with Born charges found by perturbation theory with r²SCAN.", "The strongest bonds set the cubic forces' share, which says little of a loosely held atom.", "The carriers' medians are weighted by the heat that each mode carries, and that of the free path needn't be the product of the other two. These medians follow whichever modes still carry the heat, so more scattering can raise them.", "Branches are counted from the lowest at each wavevector.", "The phonons' mesh has 225 wavevectors, and a listed mode's share of the heat is that of all its equivalent wavevectors together. The modes nearest Γ also stand for the longer waves that the mesh misses, so their shares, and those of the lowest frequencies, depend on the mesh.", "Tunnelling between branches is in the conductivity, and is left out of the shares of the heat and of the medians.", "Wavevectors q are in the reciprocal axes of the conventional cell.", "The remaining notes are on the crystal's structure and ground state.", "The gap in r²SCAN is typically 20 to 30% too narrow, by our tests."], "values": {"conductivity_W_per_m_K": 1.6, "conductivity_by_axis_W_per_m_K": {"a": 1.4, "b": 1.4, "c": 1.8}, "isotopically_pure_conductivity_W_per_m_K": 1.6, "conductivity_in_100_nm_grains_W_per_m_K": 1.4, "conductivity_by_axis_within_one_100_nm_grain_W_per_m_K": {"a": 1.3, "b": 1.3, "c": 1.6}, "frequency_below_which_heat_is_carried_in_100_nm_grains_cm-1": {"50%": 80, "90%": 268}, "percent_of_heat_by_the_lowest_three_branches_in_100_nm_grains": 25, "lattice_thermal_diffusivity_mm2_per_s": 0.84, "isochoric_heat_capacity_MJ_per_m3_K": 1.86, "heat_carriers": {"median_free_path_nm": 3.9, "median_speed_km_per_s": 2.2, "median_lifetime_ps": 1.9, "percent_of_heat_capacity_that_carries_half_the_heat": 2.1}, "frequency_below_which_heat_is_carried_cm-1": {"50%": 67, "90%": 242}, "percent_of_heat_by_frequency_cm-1": {"0 to 50": 36, "50 to 100": 28, "100 to 150": 9, "150 to 200": 12, "200 to 250": 6, "250 to 300": 2, "300 to 350": 3, "over 350": 4}, "percent_of_heat_by_branch": {"1": 14, "2": 16, "3": 4, "4": 0, "5": 4, "6": 5, "7 to 108": 57}, "modes_that_carry_the_most_heat": [{"branch": 1, "at": "q = (1/5, 0, 0)", "equivalent_wavevectors": 6, "frequency_cm-1": 22, "speed_km_per_s": 2.3, "lifetime_ps": 28, "percent_of_heat": 6.0}, {"branch": 2, "at": "q = (1/5, 0, 0)", "equivalent_wavevectors": 6, "frequency_cm-1": 33, "speed_km_per_s": 3.8, "lifetime_ps": 10.0, "percent_of_heat": 5.7}, {"branch": 2, "at": "q = (1/5, 0, 1/3)", "equivalent_wavevectors": 6, "frequency_cm-1": 28, "speed_km_per_s": 3.0, "lifetime_ps": 12, "percent_of_heat": 3.8}, {"branch": 2, "at": "q = (0, 1/5, 1/3)", "equivalent_wavevectors": 6, "frequency_cm-1": 25, "speed_km_per_s": 2.9, "lifetime_ps": 13, "percent_of_heat": 3.5}, {"branch": 1, "at": "q = (0, 1/5, 1/3)", "equivalent_wavevectors": 6, "frequency_cm-1": 24, "speed_km_per_s": 2.2, "lifetime_ps": 16, "percent_of_heat": 2.7}, {"branch": 3, "at": "q = (0, 0, 1/3)", "equivalent_wavevectors": 2, "frequency_cm-1": 29, "speed_km_per_s": 6.6, "lifetime_ps": 11, "percent_of_heat": 2.6}, {"branch": 1, "at": "q = (0, 0, 1/3)", "equivalent_wavevectors": 2, "frequency_cm-1": 17, "speed_km_per_s": 3.7, "lifetime_ps": 28, "percent_of_heat": 2.3}, {"branch": 2, "at": "q = (0, 0, 1/3)", "equivalent_wavevectors": 2, "frequency_cm-1": 17, "speed_km_per_s": 3.7, "lifetime_ps": 28, "percent_of_heat": 2.3}], "heat_capacity_weighted_anharmonic_linewidth_percent_of_frequency": 3.3, "cubic_forces_at_classical_thermal_displacements_percent_of_harmonic": 15, "four_phonon_percent_of_heat_carrying_phonons_scattering": 10, "tunnelling_percent_of_conductivity": 36}, "structure": {"cell": {"a": 8.919, "c": 25.865}, "sites": [["Cs", "6b", 0, 0, 0], ["Zr", "12c", 0, 0, 0.1513], ["As", "18e", 0.2765, 0, 0.25], ["O", "36f", 0.0314, 0.1998, 0.8966], ["O", "36f", 0.0738, 0.2135, 0.1997]], "relaxed_in": "r²SCAN", "starting_structure": "a calculated one from the Materials Cloud three-dimensional crystals database, as copied in the data set Massive Atomic Diversity"}, "ground_state": {"method": "r²SCAN", "program": "dft", "energy_above_hull_meV_per_atom": 0, "magnetic_order": "none"}, "notes_on_the_results": {"notes": ["The isotopes' scattering is by Tamura's formula, with each atom's density of modes from our own sum over 9,259 wavevectors, in place of phono3py's widths.", "The four-phonon rates are our own sum of the golden rule. Beside the quartic constants, their amplitude has the cubic ones in second order, which cancel much of the quartic term where stiff bonds swing.", "Resonances, which the three-phonon rates already count, are subtracted from the four-phonon ones, and a rate that then falls below zero is set to zero.", "The mean conductivity may not be converged, since in the relaxation-time approximation it changes by 13% between a coarser mesh of phonons and this one.", "The conductivity along c may not be converged, since the mesh of phonons has no more wavevectors along c than the coarser one that checks it.", "The values along a and b are rough, since in the relaxation-time approximation they change by 24% between a coarser mesh of phonons and this one.", "The conductivity would be 7% higher without four-phonon scattering, and unchanged in the relaxation-time approximation.", "Our own correction for the longest sound waves, which phono3py's mesh samples poorly, gives 6% of the conductivity.", "The grains' walls are taken to scatter every phonon. The conductivity in grains includes 0.56 W/(m K) of tunnelling, which was calculated again with the walls' scattering added to the modes' widths. The values by axis within one grain include tunnelling.", "Tunnelling isn't calculated again for the mean values without four-phonon scattering and with one isotope of each element, but is held at 0.56 W/(m K).", "By the fitted force constants, the lowest optical mode at Γ is 38 cm⁻¹, moving the atoms mostly perpendicular to c, with 95% of its kinetic energy on Cs; and the lowest mode of the waves that double the cell, at q = (1/2, 0, 1/2), is 30 cm⁻¹, moving the atoms mostly perpendicular to c, with 74% of its kinetic energy on Cs and 15% on O. Under 40 cm⁻¹ the fit can be off by tens of cm⁻¹, and can hide a weak instability. A mode can be low because its atoms are heavy, so these shares needn't show which atom is held most loosely.", "A separate calculation of its harmonic spectrum, by frozen waves, found no imaginary mode at its own wavevectors."]}, "run_times": {"this_property": ["Drawing of randomly displaced supercells: 3 s on 4 vCPUs (AMD EPYC).", "r²SCAN single point, 44 runs: from 10 s (144 atoms, 2 k-points) to 51 s (180 atoms, 4 k-points) on 16 vCPUs (AMD EPYC), summing to 17 min.", "r²SCAN DFPT permittivity and Born charges with their ground state (36 atoms, 16 k-points, further k-points of its own for the field's response): 26 s on 16 vCPUs (AMD EPYC).", "phono3py and our own script, phonon Boltzmann transport with three-phonon scattering and randomly sampled four-phonon processes, after a fit of force constants to given forces (36 atoms, 225 three-phonon q-points): 15 min on 16 vCPUs (AMD EPYC).", "Together these used 8.6 vCPU-hours."]}}